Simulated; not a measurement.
{"formula": "Ag3SbSe4", "space_group": "Pmn2_1", "property": "point defect", "of": {"defect": "interstitial H"}, "method": {"name": "r²SCAN+rVV10 supercell at one k-point, searched from several starting structures in PBEsol, corrected for its size, and set against HSE06's band edges", "program": "VASP 6.6.1, with our DFT code for the band edges and the permittivity, and pydefect 0.10.1 for the correction"}, "notes": ["Charges from +1 to −1 were calculated, in a supercell of 48 atoms whose images lie 10.2 Å apart. There, at one mean-value k-point, away from Γ, VASP relaxed twelve defect structures with PBEsol, and then, with r²SCAN+rVV10, the best at each charge that the defect held. A relaxation stops, often at its first step in the second functional, once it is predicted to gain under 4 meV more in the first or 8 meV in the second, and that gain is counted. One that runs out of steps may have up to 50 meV left. The size correction (after Kumagai and Oba) uses a static permittivity of 11.6 to 12.3 by axis, from our DFT code's perturbation theory with r²SCAN. That functional gives this crystal a direct gap of only 0.37 eV, so the permittivity is a rough one, from a coarse k-mesh that avoids the points of high symmetry.", "Only its likeliest places were calculated, so a lower one may have been missed. Only the nearest neighbours are listed, so longer bonds may be left out.", "The remaining notes are on the crystal's structure and ground state.", "r²SCAN+rVV10 puts Cu's and Ag's filled d levels too high, so such a compound's gap is typically 0.6 to 1.1 eV too narrow, and can close."], "caution": "Some of these results are doubtful; see the notes after them.", "structure": {"cell": {"a": 8.137, "b": 7.531, "c": 6.805}, "sites": [["Ag", "2a", 0, 0.1641, 0], ["Ag", "4b", 0.203, 0.2804, 0.3669], ["Sb", "2a", 0, 0.8039, 0.3981], ["Se", "2a", 0, 0.0964, 0.5783], ["Se", "2a", 0, 0.8192, 0.0285], ["Se", "4b", 0.2454, 0.6238, 0.5025]], "relaxed_in": "r²SCAN+rVV10", "starting_structure": "a guess, made by putting other elements into another crystal's structure, and relaxing or resizing it with learned potentials"}, "values": {"stable_charges": null, "transition_levels": null, "formation_energy_with_fermi_level_at_valence_band_top_eV": null, "formation_energy_with_fermi_level_in_mid_gap_eV": null}, "ground_state": {"method": "r²SCAN+rVV10", "program": "our DFT code", "energy_above_hull_meV_per_atom": 46, "magnetic_order": "none"}, "notes_on_the_results": {"notes": ["The band edges are HSE06's, by our DFT code, 0.9 eV apart. Aligned by the mean electrostatic potential, HSE06's valence-band top lies 0.34 eV below r²SCAN+rVV10's, and its conduction-band bottom 0.21 eV above r²SCAN+rVV10's, whose gap is 0.32 eV with the supercell's settings. These values leave out spin–orbit coupling, which hardly changes the ground state's gap. Unless it is said below, a deep level stays put while those edges move, so its depth changes by that edge's shift.", "The defect's levels aren't settled, since at a charge of 0 and −1 the whole cell rearranged. Started from the same rearrangement, the perfect supercell gains nothing that matters in PBEsol, so the rearrangement is the defect's own, and reaches too far for this cell.", "The study goes on without counting those runs of the defect, so none of the numbers below is settled. That leaves no calculated state at a charge of 0, though one there may be stable. It may lie far lower, so any formation energy below may be far too high, and any charge beyond those that were calculated is a guess. As the Fermi level rises through the gap, the defect's charge goes from +1 to 0. (+1/0) isn't settled: at a charge of 0, a state that holds its electron may be missing. It isn't known whether the defect can turn negative.", "At a charge of +1, it has 1 Se at 1.50 Å, and one Ag atom has moved 1.5 Å away from it.", "Formation energy, not settled: 1.13 eV with the Fermi level in mid-gap (0.70 eV at the valence-band top and 1.56 eV or less at the conduction-band bottom), under the conditions of growth that favour the defect most, with a chemical potential, counted from the element at 0 K, of −0.71 eV for H, in equilibrium with H₂ gas at 1000 K and 1 bar. From H₂ gas at 1000 K and 1 bar, whatever else that would form, H⁺ costs 0.70 eV with the Fermi level at the valence-band top.", "At a charge of +1, 0 and −1 at least one starting structure didn't settle, or rearranged the whole cell, and is left out.", "These further numbers aren't settled. States at a charge of 0 and −1 aren't counted, since the whole cell rearranged. If they are counted, then by r²SCAN+rVV10's own states, at +1, 0 and −1, (+1/−1) lies 0.38 eV below the conduction-band bottom, the metastable (+1/0) lies 0.21 eV below the conduction-band bottom and the uncounted state at a charge of 0 misses being stable by 0.17 eV.", "The test by which the rearrangement is called the defect's own counts from a perfect supercell that had already rearranged with no defect. By PBEsol, that cell's atoms had moved by 0.26 Å in the root mean square, and it had fallen by 0.39 eV (8 meV per atom). So at the search's rough settings the crystal itself isn't stable, and the rearrangement may not be the defect's own.", "The remaining notes are on the crystal's structure and ground state.", "The crystal's relaxation moved far from the starting structure.", "The ground state's band edges weren't searched for again with spin–orbit coupling, so its gap with that may be too wide."], "on_the_method": {"known_error": "This sort of defect wasn't checked systematically, but donors' levels deeper than 0.1 eV were 0.4 eV from measured ones on average, and anion vacancies' 0.6 eV; formation energies were 0.5 eV off for Schottky and Frenkel pairs, nearly all in halides, and a like calculation of neutral oxygen vacancies was 0.8 eV off."}}, "run_times": {"this_property": ["Our DFT code, r²SCAN single point, 2 runs (16 atoms): 21 s (24 k-points) and 41 s (96 k-points) on 4 vCPUs (AMD EPYC).", "Our DFT code, r²SCAN single point with band energies (16 atoms, 54 k-points, bands at 63 k-points): 28 s on 16 vCPUs (AMD EPYC).", "Our DFT code, r²SCAN single point with band energies, 2 runs (16 atoms, 54 k-points): 34 s (bands at 9 k-points) and 35 s (bands at 7 k-points) on 4 vCPUs (AMD EPYC).", "Our DFT code, HSE06 single point with band energies (16 atoms, 36 k-points, bands at 2 k-points): 5.0 min on 16 vCPUs (AMD EPYC).", "Our DFT code, HSE06 single point (16 atoms, 36 k-points): 5.2 min on 16 vCPUs (AMD EPYC).", "Our DFT code, r²SCAN single point with band energies (16 atoms, 54 k-points, bands at 4 k-points): 24 s on 4 vCPUs (AMD EPYC).", "Our DFT code, r²SCAN DFPT permittivity and Born charges with their ground state (16 atoms, 24 k-points): 6.6 min on 16 vCPUs (AMD EPYC).", "Our DFT code, r²SCAN DFPT Γ-point phonons with their ground state (16 atoms, 24 k-points): 52 min on 16 vCPUs (AMD EPYC).", "pydefect, finite-size charge corrections, 13 runs: 2 to 3 s each on 4 vCPUs, summing to 30 s.", "Its runs, timed or not, include those on the perfect crystal, and any on an element, but not those behind its hull of competing phases."]}}